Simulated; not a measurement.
{"formula": "KCeCu2P2", "space_group": "P-3m1", "property": "orbital make-up of the electronic states", "method": {"name": "r²SCAN, with Löwdin's projections of the states", "program": "our DFT code", "known_error": "In our tests on 61 crystals, our DFT code and VASP agreed within 0.05 eV on a centre and 1 point on a share nine times in ten, but another choice of orbitals often changes a share by 10 to 60% of itself, and typically moves a centre by 0.1 eV, or by 0.3 for an early metal's d and 0.7 for a metal's p."}, "notes": ["Our DFT code projects the states on free atoms' orbitals, made orthogonal by Löwdin's method, and our own script averages over energy, so counts and shares are approximate.", "A shell's centre is the mean energy of the middle 80% of its filled states, over all its element's atoms, and its marks are the means around their 10% and 90% points. Its count includes its share of the bonds, so a formally empty shell has one too.", "Energies are from the Fermi level, and states are counted down to −12 eV, or −17 for K 3p, Ce 5d and P 3p. A shell may have gaps between its marks, so its centre is a mean and needn't be a level. Weight in a distant band can pull a mark far out, and the centre too.", "Densities of states are of both spins, and are converged to about 5%, except beside narrow peaks and in dips. Those at the Fermi level are averaged over about 0.1 eV, so beside a steep edge they take in its tail.", "The empty d shell of K isn't projected on, though those of Ca, Sr and Ba are. So the other atoms' figures take in part of that weight, and can read up to about a fifth higher than they would beside one of those three.", "The rest of the states lies in shells that aren't named, such as most elements' outer s, or in no orbital, as between the atoms. Most metals' empty p shells aren't projected on, so their neighbours' counts and shares take in part of that weight.", "The d shell of Ce is wide enough to take in part of the neighbours' states, so its weight in the filled states and at the Fermi level can be too high.", "These states are calculated without spin–orbit coupling, which would split Ce 4f.", "The remaining notes are on the crystal's structure and ground state.", "r²SCAN leaves the 4f electron of trivalent Ce at the Fermi level, which can make an insulator a metal. A partly filled 4f shell has several states in r²SCAN, and a calculation can end in one that is up to 0.1 eV per atom above the lowest.", "r²SCAN can give a metal moments that are too large, or that the real one lacks, and can choose the wrong order."], "caution": "The crystal's structure or ground state is in some doubt; see the notes after the results.", "values": {"filled_shells": {"K 3p": {"electrons_per_atom": 6.0, "centre_eV": -14.95, "lower_mark_eV": -15.1, "upper_mark_eV": -14.9}, "Ce 5d": {"electrons_per_atom": 2.2, "centre_eV": null, "lower_mark_eV": null, "upper_mark_eV": -1.0}, "Ce 4f": {"electrons_per_atom": 1.2, "centre_eV": -0.38, "lower_mark_eV": -2.4, "upper_mark_eV": 0.0}, "Cu 3d": {"electrons_per_atom": 9.7, "centre_eV": -3.27, "lower_mark_eV": -4.3, "upper_mark_eV": -2.0}, "P 3p": {"electrons_per_atom": 4.2, "centre_eV": -3.03, "lower_mark_eV": -5.1, "upper_mark_eV": -1.2}}, "states_at_the_fermi_level_per_eV_per_atom": null, "mean_states_per_eV_per_atom_in_ranges_from_the_fermi_level": {"−1.5 to 0 eV": 0.49, "−0.3 to 0 eV": 0.6, "0 to 0.3 eV": 0.18, "0 to 1.5 eV": 0.87}, "shares_at_the_fermi_level_percent": {"Ce 4f": 79, "Ce 5d": 9, "P 3p": 5, "Cu 3d": 3, "the rest": 4}, "states_at_the_fermi_level_per_eV_per_atom_of_its_element": null}, "structure": {"cell": {"a": 4.055, "c": 8.856}, "sites": [["K", "1a", 0, 0, 0], ["Ce", "1b", 0, 0, 0.5], ["Cu", "2d", "1/3", "2/3", 0.2762], ["P", "2d", "1/3", "2/3", 0.7135]], "relaxed_in": "r²SCAN", "starting_structure": "a calculated one from the Alexandria database"}, "ground_state": {"method": "r²SCAN", "program": "our DFT code", "energy_above_hull_meV_per_atom": 0, "magnetic_order": "ferromagnetic", "kind_of_order_is_decided_in_this_method": false}, "notes_on_the_results": {"notes": ["Part of Ce 5d lies far down, among the s bands, which pull its lower mark down to −9.2 eV, and can pull its centre too, which comes out at −3.44 eV, so neither is given as a value.", "No value is given for the states at the Fermi level, since the states vary too steeply with energy there for an average to describe them.", "Within 1.5 eV of the Fermi level the density of states, per eV and atom and averaged over about 0.1 eV, is highest (2.87) at the upper end of that range. Within 1.5 eV of the Fermi level it is lowest (0.090) at −0.40 eV.", "The remaining notes are on the crystal's structure and ground state.", "The magnetic order is undecided, since the lowest states are too close to rank with confidence."]}, "run_times": {"this_property": ["Our DFT code, r²SCAN single point with density of states (6 atoms, 400 k-points, 2,888-point k-mesh for the density of states, spin-polarised): 45 s on 16 vCPUs (Intel Xeon)."]}}